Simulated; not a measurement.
{"formula": "CsYSe2", "space_group": "P6_3/mmc", "property": "spin–orbit splittings at the band edges", "method": {"name": "r²SCAN with spin–orbit coupling", "program": "dft", "known_error": "In our tests on 11 semiconductors with no atom heavier than tellurium, r²SCAN's split-off energies were typically 5% under the measured ones (in Carrier and Wei, arXiv:cond-mat/0403409), while its gaps are usually too narrow, and its spin splittings have had only one test against measurement (Sakano et al., arXiv:1205.3005)."}, "notes": ["The bands, and so the gap, were made self-consistent with spin–orbit coupling, with no atom moved.", "The crystal has an inversion, which with time reversal keeps every level twofold, so no band's spins are split.", "The remaining notes are on the crystal's structure and ground state.", "The gap in r²SCAN+rVV10 is typically 20 to 30% too narrow, by our tests."], "values": {"r²SCAN_gap_without_the_coupling_eV": 2.26, "r²SCAN_gap_with_the_coupling_eV": 2.12, "valence_top_at": "Γ", "conduction_bottom_at": "M", "valence_spin_splitting_meV": 0, "valence_spin_splitting_coefficient_α_eV_Å": 0, "conduction_spin_splitting_meV": 0, "conduction_spin_splitting_coefficient_α_eV_Å": 0}, "structure": {"cell": {"a": 4.212, "c": 16.603}, "sites": [["Cs", "2c", "1/3", "2/3", 0.25], ["Y", "2a", 0, 0, 0], ["Se", "4f", "1/3", "2/3", 0.5937]], "relaxed_in": "r²SCAN+rVV10", "starting_structure": "a calculated one from the Alexandria database"}, "ground_state": {"method": "r²SCAN+rVV10", "program": "dft", "energy_above_hull_meV_per_atom": 0, "magnetic_order": "none"}, "notes_on_the_results": {"notes": ["Without the coupling, neither edge is a threefold level that lies clear of the other bands, so no split-off energy is given."]}, "run_times": {"this_property": ["r²SCAN single point, 2 runs (8 atoms): 9 s (72 k-points) and 13 s (243 k-points) on 4 vCPUs (Intel Xeon).", "r²SCAN single point with band energies, 2 runs (8 atoms, 72 k-points): 10 s (bands at 8 k-points) and 18 s (bands at 47 k-points) on 4 vCPUs (Intel Xeon).", "r²SCAN+SOC single point with band energies (8 atoms, 72 k-points, with a search for the band edges over many further k-points): 9 s on 16 vCPUs (Intel Xeon).", "Together these used 5.7 vCPU-minutes."]}}